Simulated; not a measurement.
{"formula": "LiCaNpN3", "space_group": "P2_1/m", "property": "magnetic ground state among collinear orders", "method": {"name": "r²SCAN", "program": "dft", "known_error": "On compounds of Ce, Yb and the actinides in our tests, it told rightly whether a magnet has a net moment or is an antiferromagnet in 29 of 41, and gave moments to 30 of 43 that have no magnetic order."}, "notes": ["The moments are spins alone, and a site's is that within a sphere whose radius is about 0.4 of its atom's shortest bond.", "A label such as N1 counts that element's sites, in the structure's order.", "The values with spin–orbit coupling rest on a further run, with no atom moved and the spins started along c. All the others leave it out. A small change in an actinide's spin doesn't show that the coupling matters little.", "A partly filled 5f shell has several states in r²SCAN, and a calculation can end in one that is up to 0.1 eV per atom above the lowest, with another gap and another ranking of the magnetic orders.", "The moments on neptunium are the spins alone, without the orbital moment, which opposes the spin and is usually as large or larger. The real moments on neptunium, and their order, may be quite different, or they may vanish.", "r²SCAN puts the filled 5f levels of neptunium too high and the empty ones too low, so the real gap may be much wider than r²SCAN's.", "With spin–orbit coupling a gap in r²SCAN is usually too narrow, so it needn't be nearer the real one than the gap without."], "caution": "Some of these results are doubtful; see the notes after them.", "structure": {"cell": {"a": 5.962, "b": 3.547, "c": 8.318, "beta": 103.31}, "sites": [["Li", "2e", 0.157, 0.25, 0.0483], ["Ca", "2e", 0.866, 0.25, 0.3088], ["Np", "2e", 0.6287, 0.25, 0.675], ["N", "2e", 0.2932, 0.25, 0.499], ["N", "2e", 0.4615, 0.25, 0.2118], ["N", "2e", 0.9469, 0.25, 0.8149]], "relaxed_in": "r²SCAN", "starting_structure": "a calculated one from the Alexandria database"}, "values": {"magnetic_order": "antiferromagnetic", "kind_of_order_is_decided_in_this_method": true, "net_moment_μB_per_formula_unit": 0.0, "site_moments_μB": {"Np": [1.04, -1.04], "N1": [0.05, -0.05], "N3": [0.07, -0.07]}, "with_spin_orbit": {"sizes_of_spin_moments_μB": {"Np": 0.94}}, "without_it_on_the_same_k_points": {"sizes_of_spin_moments_μB": {"Np": 1.04}}, "list_of_orders": [{"order": "the ground state's order (spins opposed in half of the Np–Np pairs at 3.45 Å, none at 5.96 Å and half at 6.21 Å)", "energy_meV_per_magnetic_atom": -12.8}, {"order": "spins opposed in half of the Np–Np pairs at 3.45 Å, all at 5.96 Å and half at 6.21 Å", "energy_meV_per_magnetic_atom": -12.0}, {"order": "spins opposed in all of the Np–Np pairs at 3.45 Å, none at 5.96 Å and none at 6.21 Å", "energy_meV_per_magnetic_atom": -0.6}, {"order": "spins opposed in all of the Np–Np pairs at 3.45 Å, none at 5.96 Å and all at 6.21 Å", "energy_meV_per_magnetic_atom": -0.4}, {"order": "parallel spins", "energy_meV_per_magnetic_atom": 0}]}, "ground_state": {"method": "r²SCAN", "program": "dft", "energy_above_hull_meV_per_atom": 82}, "notes_on_the_results": {"notes": ["By their coarse meshes of k-points, the list's energies can be several meV off.", "Spins are opposed in half of the Np–Np pairs at 3.45 Å and in all at 3.55 Å. The spins form alternating (012) layers, 2.7 Å apart.", "This is the lowest state found from 11 collinear starts. The list's distances and energies, per Np, are from rougher runs with fewer k-points, on the structure relaxed from parallel spins. With the full k-points, and relaxed only where that promised a gain, this state lies 12.8 meV per Np below parallel spins. Relaxing this order promised next to no gain, so its structure is the one to which the parallel start relaxed. The list leaves out further states, from −0.3 up."]}}